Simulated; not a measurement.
{"fragment": "Al(hfac)(CH3)", "formula": "AlC6H4O2F6", "abbreviations": {"hfac": "hexafluoroacetylacetonate, C5HO2F6"}, "face": "Cu(111)", "about": "Part of a network of reactions for the thermal atomic layer deposition of Cu on itself. The slab was cut from the crystal at rev-vdW-DF2's lattice (a = 3.608 Å), and is 6.2 Å thick, with its lowest 50% of atoms held. In rev-vdW-DF2's tests of this slab with Cl, CO and an adatom, a finer k-mesh than the energies' moved an energy of adsorption by up to 0.02 eV (1.4%), a wider cell (where the site was the same) by 0.03 eV (2.2%), and more held layers by 0.04 eV (3.0%), where the percentages are of those energies' mean size.", "method": "Plane-wave PAW DFT. rev-vdW-DF2 made the structures and vibrations, from starts that learned potentials proposed, and r²SCAN+rVV10, optB88-vdW and RPBE are single points on those structures. optB88-vdW is close kin to rev-vdW-DF2, so their agreement shows little, and RPBE has no dispersion, so it binds large fragments too weakly. A star marks what is adsorbed. Each fragment is alone in its cell on a clean face, where a film that grows is crowded and rough. Energies are electronic, with no zero-point energy unless they say so. The slab is Cu100, with its lowest 50 atoms held, in a cell of 1.41 nm² by 25 Å, with a dipole correction. Its k-mesh is 2×2 shifted for structures and 3×3 shifted for energies, which are extrapolated from a Gaussian smearing of 0.2 eV. Each energy had a search for lower electronic states. rev-vdW-DF2's also tested for a magnet, and the other methods have spin only where it found one. Free molecules and solids were relaxed in rev-vdW-DF2 too, in cells and meshes of their own, and each method has one cutoff for them and the slab. Atoms count as bonded within 1.22 times the sum of their covalent radii plus 0.1 Å, and hollows of different stacking aren't told apart. Wavenumbers are with the slab held still, so by the reduced mass the stretch of a bond to one of its atoms is too low, by up to about half where that atom is much the lighter.", "search": "The learned potential PET-MAD relaxed 112 starts, which were made by docking it at random sites. It then tried 96 changes to the lowest. Another learned potential relaxed 144 more starts. DFT relaxed 4 of the proposed structures.", "known_errors": ["Against 9 binding energies of H, O and small molecules on Ru, Rh and Ir, derived from measurements, the mean absolute error was 0.33 eV (29% of the mean size) in rev-vdW-DF2, 0.49 (43%) in r²SCAN+rVV10, 0.33 (29%) in optB88-vdW and 0.29 (25%) in RPBE. In rev-vdW-DF2, all of them were too strong. RPBE's error is mostly that of NH₃ and two alkanes, which it binds too weakly or not at all. In rev-vdW-DF2, 7 differences between them of over 0.2 eV (0.61 on average) were 25% off, and 100% had the right sign. So rev-vdW-DF2 missed our pass mark (0.2 eV and 25%, with differences under 50% off and 85% right in sign). Trends between faces are barely tested. No measured case had a halogen, a precursor or a large ligand, or was on Mo or a compound.", "In all 26 whole reactions that were checked against tabulated enthalpies (of metal halides, carbonyls and RuO₄), all four methods put the way from the gaseous precursor to the film too far uphill, by a mean 1.6 to 1.9 eV a molecule (47% to 57% of the mean size). Their spread doesn't show this error, and how it's shared among the steps is unknown.", "A random 75 early fragments were searched again, about three times as hard and from another seed. In rev-vdW-DF2 that found a state over 0.1 eV lower (3% of a mean formation energy) in 6 of them, by at most 0.8 eV. The larger ones among them had had about 50 to 65 starts on PET-MAD, where later ones have 112."], "first_starts_that_became_something_else_on_PET-MAD": {"Al(CF2C(O)CHC(CF3)O)(CH3)F*": 12}, "formation_energy_eV": {"reaction": "Al(solid) + 6 CH4(g) + 2 H2O(g) + 6 HF(g) → Al(hfac)(CH3)* + 15 H2(g)", "rev-vdW-DF2": 7.59, "r²SCAN+rVV10": 8.05, "optB88-vdW": 6.96, "RPBE": 10.63, "range": "3.67 eV, 44% of their mean size (1.09 eV without RPBE)", "signs": "agree"}, "in_rev-vdW-DF2": {"bonded": "Al to 3 Cu", "bonds_to_the_slab_Å": {"Al1–Cu(s)": [2.59, 2.71, 2.75]}, "own_bonds_Å": {"Al1–C2": 1.96, "Al1–O6": 1.88, "O6–C7": 1.28, "C7–C8": 1.4, "C8–C10": 1.4, "Al1–O11": 1.87, "C10–O11": 1.28, "C10–C12": 1.54, "C12–F13": 1.36, "C12–F14": 1.34, "C12–F15": 1.35, "C7–C16": 1.54, "C16–F17": 1.35, "C16–F18": 1.36, "C16–F19": 1.34}, "bader_charge_e": 0.28, "bader_charges_e": {"Al1": 2.06, "C2": -0.7, "O6": -1.26, "C7": 0.79, "C8": -0.02, "C10": 0.79, "O11": -1.26, "C12": 1.77, "F13": -0.61, "F14": -0.64, "F15": -0.63, "C16": 1.77, "F17": -0.63, "F18": -0.61, "F19": -0.64}, "work_function_eV": {"clean": 5.04, "with_it": 4.94}, "d_band_centre_of_the_bonded_atoms_when_clean_eV": -2.45, "largest_move_of_a_slab_atom_Å": 0.04, "wavenumbers_cm-1": "9 18 23 29 31 42 43 79 82 105 109 113 137 139 205 215 235 258 272 292 321 348 388 480 497 500 511 576 581 624 640 641 652 673 716 726 791 811 926 1074 1077 1090 1111 1132 1142 1164 1200 1273 1383 1393 1414 1512 1514 2920 2998 3012 3145", "poses_and_their_eV_above_it_on_the_structures_mesh": [["Al to 3 Cu", 0.0], ["Al to 3 Cu; C to 1 Cu (×2)", 0.2], ["Al to 3 Cu; C to 1 Cu", 0.22]], "structure_Å": "Al1 0.00 0.00 2.27; C2 -1.52 0.70 3.30; H3 -1.71 1.76 3.09; H4 -1.31 0.59 4.37; H5 -2.45 0.14 3.08; O6 1.55 0.79 2.99; C7 2.61 0.15 3.32; C8 2.74 -1.24 3.42; H9 3.70 -1.67 3.70; C10 1.61 -2.05 3.32; O11 0.43 -1.68 2.99; C12 1.71 -3.52 3.77; F13 1.42 -3.61 5.09; F14 0.85 -4.31 3.10; F15 2.96 -4.01 3.59; C16 3.78 1.04 3.78; F17 4.97 0.44 3.56; F18 3.67 1.27 5.11; F19 3.78 2.23 3.15; Cu(s) 0.13 -1.59 0.03; Cu(s) -1.13 0.59 0.02; Cu(s) 1.38 0.59 0.02"}, "run_times": ["a search for a fragment's poses with the learned potential PET-MAD (119 atoms): 1,722 s on 16 vCPUs (Intel Xeon).", "relaxations with a learned potential, and not DFT (119 atoms): 41 s on one shared H100.", "rev-vdW-DF2 relaxation of a slab, 5 runs (100 to 119 atoms): 52 to 2,620 s each on 16 vCPUs (AMD EPYC, Intel Xeon).", "rev-vdW-DF2 single point on a slab, with a search for lower electronic states, 3 runs (100 to 119 atoms): 39 to 2,751 s each on 16 vCPUs (AMD EPYC, Intel Xeon).", "r²SCAN+rVV10 single point on a slab, with a search for lower electronic states, 2 runs (100 to 119 atoms): 264 to 1,329 s each on 16 vCPUs (AMD EPYC, Intel Xeon).", "optB88-vdW single point on a slab, with a search for lower electronic states, 2 runs (100 to 119 atoms): 124 to 194 s each on 16 vCPUs (AMD EPYC, Intel Xeon).", "RPBE single point on a slab, with a search for lower electronic states, 2 runs (100 to 119 atoms): 94 to 118 s each on 16 vCPUs (AMD EPYC, Intel Xeon).", "rev-vdW-DF2 force constants of an adsorbate by finite differences in the DFT code, 4 runs (119 atoms): 1,047 to 1,981 s each on 16 vCPUs (AMD EPYC, Intel Xeon)."]}